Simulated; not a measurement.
{"formula": "GdNi", "space_group": "Cmcm", "property": "relaxed structure and ground state", "method": {"name": "PBE+D3", "program": "dft", "in_general": "The crystal is relaxed with density functional theory in a plane-wave PAW code, using PBE+D3, with spin. That is PBE, a GGA functional, with the D3(BJ) correction for dispersion forces. DFT starts from a learned potential's guess (PET-MAD or PET-OMat) where that lies near the starting structure, and from the starting structure too where the guess goes far. A few collinear magnetic orders are tried wherever a moment survives, and the relaxation keeps the starting symmetry unless such an order lowers it. All this is at 0 K, for perfectly ordered crystals, without zero-point energy, spin–orbit coupling or a Hubbard U."}, "values": {"volume_Å3_per_atom": 19.59, "density_g_per_cm3": 9.15, "formation_energy_eV_per_atom": -0.405, "band_gap_eV": 0.0, "magnetic_order": "antiferromagnetic", "net_spin_moment_μB_per_formula_unit": 0.0, "largest_atomic_spin_moment_μB": 6.97}, "structure": {"cell": {"a": 3.674, "b": 10.138, "c": 4.207}, "sites": [["Gd", "4c", 0, 0.1395, 0.25], ["Ni", "4c", 0, 0.4253, 0.25]], "relaxed_in": "PBE+D3", "starting_structure": "a measured one from the Crystallography Open Database", "before_relaxation": {"space_group": "Cmcm", "cell": {"a": 3.778, "b": 10.365, "c": 4.221}, "sites": [["Gd", "4c", 0, 0.14, 0.25], ["Ni", "4c", 0, 0.428, 0.25]]}}, "measured": ["Measured at an unlisted temperature: a = 3.778 Å, b = 10.365 Å and c = 4.221 Å (Blanco et al., Journal of Physics: Condensed Matter 4, 8233, 1992; COD 1539780). The relaxed volume is 5.2% smaller. In the measured cell, the relaxed fractional coordinates put every atom within 0.03 Å of its measured place."], "notes_on_the_results": {"notes": ["Relaxed GdNi: space group Cmcm, 4 atoms in the primitive cell, 19.59 Å³ per atom, 9.15 g/cm³", "Neighbours: Gd has 7 Ni (2 at 2.84, 4 at 2.87 and 1 at 2.90 Å) and 8 Gd (2 at 3.53, 4 at 3.58 and 2 at 3.67 Å). Ni has 2 Ni at 2.59 Å and 7 Gd (2 at 2.84, 4 at 2.87 and 1 at 2.90 Å).", "Formation energy: −0.405 eV per atom, from hcp Gd (space group P6_3/mmc, antiferromagnetic in PBE+D3, unlike the real metal) and ferromagnetic fcc Ni (space group Fm-3m).", "Magnetism: antiferromagnetic, with no net moment. Spins are opposed in all of the Gd–Gd pairs at 3.53 Å and in half at 3.58 Å. The spins form (110) layers 1.0 to 2.5 Å apart, two up and two down. The moments within atomic spheres, whose radii are about 0.4 of each atom's shortest bond and so grow with it, are Gd ±6.97, Ni ±0.03 μB.", "This is the lowest state found from nine collinear starts. On the structure relaxed from parallel spins, rougher runs with fewer k-points give the states these energies in meV per Gd, by the share of Gd–Gd pairs that are opposed: this order (all at 3.53 Å, half at 3.58 Å and all at 3.68 Å), −6.0; half at 3.53 Å, half at 3.58 Å and all at 3.68 Å, −4.3; parallel, 0; half at 3.53 Å, half at 3.58 Å and none at 3.68 Å, +0.9. With each relaxed and with the full k-points, this state lies 5.6 meV per Gd below parallel spins. The list leaves out further states, from +2.1 up.", "Band gap (PBE+D3): none, so it is a metal. The density of states at the Fermi level, averaged over about 0.1 eV, is 0.73 per eV per atom."]}, "run_times": {"this_calculation": ["PBE+D3 single point, 15 runs (spin-polarised): from 7 s (4 atoms, 120 k-points) to 46 s (8 atoms, 200 k-points, light settings) on 4 vCPUs, summing to 4.6 min.", "PBE+D3 single point (8 atoms, 1,440 k-points, spin-polarised): 41 s on 16 vCPUs (Intel Xeon).", "PBE+D3 relaxation (4 atoms, 480 k-points, spin-polarised, 7 steps): 22 s on 4 vCPUs (Intel Xeon).", "PBE+D3 relaxation, 3 runs (spin-polarised): from 20 s (4 atoms, 2,880 k-points, 6 steps) to 35 s (4 atoms, 3,000 k-points, 7 steps) on 16 vCPUs (AMD EPYC), summing to 89 s.", "PBE+D3 single point with band energies (8 atoms, 1,440 k-points, bands at 416 k-points, spin-polarised): 26 s on 16 vCPUs (AMD EPYC).", "s-dftd3, D3 dispersion energies at several volumes (4 atoms): 1 s on 4 vCPUs (Intel Xeon).", "Together these used 62 vCPU-minutes."]}}